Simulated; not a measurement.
{"formula": "Ce2O2S", "space_group": "P-3m1", "property": "a calculation that gave no result", "of": {"calculation": "small strains"}, "method": {"name": "small strains, for the crystal as relaxed in r²SCAN", "program": "The DFT code for the ground state"}, "notes": ["The remaining notes are on the crystal's structure and ground state.", "r²SCAN leaves the 4f electron of trivalent Ce at the Fermi level, which can make an insulator a metal. A partly filled 4f shell has several states in r²SCAN, and a calculation can end in one that is up to 0.1 eV per atom above the lowest.", "Beside the open 4f shell of trivalent Ce, Eu or Yb, the gap in r²SCAN usually opens at the 4f levels, and was 4 to 8 times too narrow in our tests on five oxides.", "r²SCAN can choose the wrong magnetic order, or give one to a crystal that really has none."], "caution": "The crystal's structure or ground state is in some doubt; see the notes after the results.", "structure": {"cell": {"a": 3.989, "c": 6.896}, "sites": [["Ce", "2d", "1/3", "2/3", 0.2811], ["O", "2d", "1/3", "2/3", 0.6284], ["S", "1a", 0, 0, 0]], "relaxed_in": "r²SCAN", "starting_structure": "a calculated one from the Materials Project"}, "ground_state": {"method": "r²SCAN", "program": "dft", "energy_above_hull_meV_per_atom": 0, "magnetic_order": "ferromagnetic", "kind_of_order_is_decided_in_this_method": false}, "notes_on_the_results": {"notes": ["A strained cell's electrons did not reach self-consistency.", "The remaining notes are on the crystal's structure and ground state.", "The magnetic order is undecided, since no other order was obtained on this structure.", "The gap depends on the order: in r²SCAN and on the same k-points, another state, with opposed spins and no net moment, has a gap that is 0.20 eV wider.", "A distortion to a lower symmetry shifts atoms by up to 0.01 Å, which is averaged out in the structure that is given."]}, "run_times": {"this_calculation": ["r²SCAN relaxation in a fixed cell for the elastic constants, with its SCF unconverged, 6 runs (10 atoms, 1,700 k-points, spin-polarised): 9.6 to 35 min each on 16 vCPUs (AMD EPYC), summing to 2.0 h.", "r²SCAN relaxation in a fixed cell for the elastic constants, 4 runs (10 atoms, 1,700 k-points, spin-polarised): from 13 min to 29 min (both of those: 5 steps) on 16 vCPUs (AMD EPYC), summing to 75 min.", "Together these used 53 vCPU-hours."]}}